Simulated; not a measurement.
{"formula": "TiPo", "space_group": "P6_3/mmc", "property": "surface energy and work function", "of": {"face": "(1 0 -1 0)", "termination": "Po, with 2 Ti at 1.24 Å beneath it as cut"}, "method": {"name": "r²SCAN on a slab", "program": "dft", "known_error": "In our r²SCAN tests on four faces of Fe and Ni, work functions were 0.25 to 1.0 eV too low, and Fe's mean surface energy matched measurement; other magnets' are untested."}, "notes": ["The slab was started in the crystal's magnetic order, and no other was tried at the face.", "The surface stress is rough: in our test on one face of a metal, it went from 0.8 to 1.9 N/m with the mesh and the thickness.", "The moments are sizes, for each element's outermost atoms, however deep those lie. Each is within a sphere whose radius is about 0.4 of its atom's shortest bond, so a change in that bond at the face changes the value by that alone.", "The cut breaks 14.0 Ti–Po (2.99 Å) bonds per nm², for the two new faces together.", "The values leave out spin–orbit coupling.", "The remaining notes are on the crystal's structure and ground state.", "A real form can lie above another if it is made at high pressure or temperature. DFT can also misrank two forms, as r²SCAN puts rutile above anatase, and hcp Co above bcc.", "Nearly all the compounds of Po from which the hull is built are copies of like elements' compounds, so a missing competing phase is likelier than usual.", "A non-collinear magnetic order, of which none was calculated, may be lower.", "r²SCAN can give a metal moments that are too large, or that the real one lacks, and can choose the wrong order."], "caution": "Some of these results are doubtful; see the notes after them.", "structure": {"cell": {"a": 4.161, "c": 6.986}, "sites": [["Ti", "2a", 0, 0, 0], ["Po", "2c", "1/3", "2/3", 0.25]], "relaxed_in": "r²SCAN", "starting_structure": "a measured one from the Crystallography Open Database", "slab": {"atoms": 16, "thickness_A": 14.7, "surface_cell": {"a": 4.09, "b": 6.99, "gamma": 90.0}}}, "values": {"surface_energy_J_per_m2": null, "work_function_eV": 3.94, "tensile_surface_stress_averaged_over_directions_N_per_m": 0.3, "outer_atoms_move_out_from_slab_middle_A": {"Po": 0.16}, "moment_within_spheres_of_topmost_atoms_μB": {"Ti": 1.45}, "their_moment_within_spheres_in_the_crystal_μB": {"Ti": 1.55}}, "ground_state": {"method": "r²SCAN", "program": "dft", "energy_above_hull_meV_per_atom": 142, "magnetic_order": "antiferromagnetic"}, "notes_on_the_results": {"notes": ["Relaxed in a learned potential, the crystal would itself distort in this face's cell. That may have lowered the surface energy by up to 0.30 J/m², so it isn't given as a value. The slab's free planes may have distorted too, so its other values are less sure.", "The slab is bare and stoichiometric. A learned potential (PET-MAD) chose its cut and starting positions, from which r²SCAN relaxed it, with its middle held. A reconstruction may have been missed, and no other thickness was tried.", "The remaining notes are on the crystal's structure and ground state.", "Its volume ends 16% larger and its cell's c ends 6% longer than in the measured structure from which it began, which is beyond the usual error.", "Another structure of this formula, one built by analogy with a form of TiTe, in space group P4/nmm, lies 102 meV per atom below the crystal.", "In its magnetic order, a distortion strains the crystal by up to 1.8% and shifts atoms by up to 0.02 Å, which is averaged out in the structure that is given.", "Spin–orbit coupling takes the ground state's density of states at the Fermi level from 0.69 to 0.49 per eV per atom. So large a change may come from a sharp peak, and is then unreliable."]}, "run_times": {"this_property": ["The learned potential PET-MAD, first guess at the structure, which DFT may not use (8 atoms): 12 s on 4 vCPUs (AMD EPYC).", "The learned potential PET-MAD, screening and relaxations of candidate slabs, 3 runs (at most 96 atoms): from 70 s (1 face) to 6.8 min (13 faces) on 16 vCPUs (AMD EPYC), summing to 9.2 min.", "r²SCAN relaxation in a fixed cell, with its SCF unconverged, 2 runs (64 atoms, 15 k-points, spin-polarised, cell with vacuum): 2.2 to 4.0 h each on 32 vCPUs (Intel Xeon).", "r²SCAN relaxation in a fixed cell, with its SCF unconverged (32 atoms, 25 k-points, spin-polarised, cell with vacuum): 53 min on 16 vCPUs (AMD EPYC).", "r²SCAN relaxation in a fixed cell, out of memory (64 atoms, 15 k-points, spin-polarised, cell with vacuum): 5 s on 32 vCPUs (AMD EPYC).", "r²SCAN relaxation in a fixed cell (32 atoms, 25 k-points, spin-polarised, cell with vacuum, 7 steps): 3.5 h on 32 vCPUs (AMD EPYC).", "r²SCAN relaxation in a fixed cell (16 atoms, 54 k-points, spin-polarised, cell with vacuum, 6 steps): 8.1 min on 16 vCPUs (AMD EPYC).", "r²SCAN single point, 4 runs (spin-polarised): from 51 s (8 atoms, 1,008 k-points) to 43 min (32 atoms, 56 k-points, cell with vacuum) on 16 vCPUs (AMD EPYC), summing to 50 min.", "Together these used 341 vCPU-hours.", "These runs were for 3 cuts of its faces together."]}}